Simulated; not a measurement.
{"material": "amorphous Ga₀.₇Al₀.₃O₁.₅ on 4H-SiC", "family": "amorphous insulators on GaN and silicon carbide", "design": {"channel": "4H-SiC", "host": "Ga", "guest": "Al", "share": 0.3, "nitrogen": 0}, "what": "one cell of amorphous Ga₀.₇Al₀.₃O₁.₅", "formula": "Al15Ga35O75", "method": "Quenched from the melt with the learned potential PET-MAD, which also gave the vibrations, and relaxed with its cell in r²SCAN (our DFT code). The gap with vibrations is from one snapshot, so its difference from the gap at rest is noisy. A gap is at Γ. It passes over one filled level for every 20 anions, and up to as many empty ones that are spread over fewer than ten atoms. The optical permittivity is from r²SCAN in VASP.", "check_against_measurements": {"summary": "Barriers for holes were compared with 18 photoemission values from three groups, mostly of simple oxides on GaN. A change of insulator within one group's values was 0.63 eV off, against 1.03 eV for predicting no change, but among the metal oxides alone it was hardly better than predicting no change. Barriers for electrons failed the same check (1.6 eV off, no better than no change), and oxynitrides, the interface's own dipole and the other properties are unchecked.", "properties": {"barrier for holes": {"bar": "missed, with an error in a change of 0.63 eV, where 0.5 was allowed and predicting no change gives 1.03", "least_change_taken_as_resolved": "0.65 eV"}}, "failed": {"barrier for electrons": "an error in a change of 1.63 eV, against a bar of 0.50 and 1.60 for predicting no change"}}, "known_limit": "Against 12 measured cases on GaN and SiC, ten of this method's conduction edges were within about 0.8 eV, as often high as low. MgO's was about 3 eV too low, and that of an oxide of Al and Ti 1.5 eV too high. So a change in the barrier for electrons between insulators was no better than predicting none.", "caveats": ["By our own rule, a cell is partly crystallised if its cations' strongest Bragg peak is over half a perfect crystal's. Glassy ones have 0.15 to 0.4 of it, and some lie between.", "The hybrid's gaps of these glasses can miss those of real films by about 2 eV either way. Silica's is 9.9 eV against a measured 8.9 (Afanas'ev and Stesmans, 2000), and MgO's barriers on GaN are 2.3 eV for holes and 0.1 for electrons, against a measured 1.2 and 2.8 (Supardan and colleagues, 2019)."], "quench_ps": 15.0, "partly_crystallised": false, "density_g_cm3": 4.408, "optical_permittivity_zz": 3.151, "gap_ev": {"r2scan": 3.006, "hse06": 4.153, "dielectric_dependent_pbe0": 5.576, "dielectric_dependent_pbe0_with_vibrations": 5.328}, "cations": {"Al": {"anions_around": 4.4, "median_bond_angstrom": 1.796}, "Ga": {"anions_around": 4.429, "median_bond_angstrom": 1.871}}, "largest_force_left_ev_angstrom": 0.041, "structure_from_learned_potential": {"lattice_angstrom": [[11.565, 0.0, 0.0], [0.0, 11.565, 0.0], [0.0, 0.0, 11.565]], "sites_fractional": [["Ga", 0.5358, 0.9672, 0.2774], ["O", 0.9811, 0.9204, 0.3903], ["O", 0.9369, 0.089, 0.8872], ["O", 0.7845, 0.6981, 0.0215], ["Ga", 0.7757, 0.5735, 0.6752], ["Al", 0.034, 0.5482, 0.8283], ["O", 0.6346, 0.4018, 0.1525], ["Ga", 0.8306, 0.3056, 0.3827], ["Ga", 0.6037, 0.3635, 0.5403], ["Ga", 0.3849, 0.9264, 0.8319], ["Ga", 0.2886, 0.0037, 0.1199], ["O", 0.1094, 0.026, 0.0597], ["O", 0.78, 0.2222, 0.7226], ["O", 0.3298, 0.2116, 0.4154], ["O", 0.267, 0.169, 0.1196], ["Ga", 0.0346, 0.8492, 0.7732], ["Ga", 0.9902, 0.477, 0.5493], ["O", 0.9391, 0.3308, 0.5012], ["Al", 0.8761, 0.2195, 0.1122], ["Ga", 0.3771, 0.3814, 0.6798], ["O", 0.6485, 0.0815, 0.8676], ["Ga", 0.7999, 0.5498, 0.9528], ["O", 0.6211, 0.9821, 0.1194], ["O", 0.1424, 0.7512, 0.3222], ["O", 0.9129, 0.6791, 0.3508], ["O", 0.8657, 0.5611, 0.8064], ["O", 0.5357, 0.7395, 0.0637], ["Ga", 0.3155, 0.2, 0.841], ["O", 0.0502, 0.4618, 0.6908], ["O", 0.0154, 0.2769, 0.0969], ["Ga", 0.4899, 0.9739, 0.5812], ["O", 0.3291, 0.7647, 0.8567], ["O", 0.2027, 0.4277, 0.0532], ["Ga", 0.8939, 0.2213, 0.6151], ["O", 0.2744, 0.6634, 0.6374], ["O", 0.572, 0.6347, 0.8037], ["O", 0.177, 0.8791, 0.5381], ["O", 0.7112, 0.2604, 0.482], ["O", 0.8246, 0.2242, 0.2519], ["Al", 0.3124, 0.4663, 0.9319], ["Ga", 0.5505, 0.0576, 0.9968], ["O", 0.8674, 0.1015, 0.5116], ["O", 0.7221, 0.6209, 0.2347], ["Ga", 0.5712, 0.1797, 0.7473], ["Ga", 0.3078, 0.805, 0.5716], ["Ga", 0.413, 0.6612, 0.1317], ["Ga", 0.6752, 0.7523, 0.1499], ["Al", 0.6372, 0.3259, 0.997], ["Al", 0.7856, 0.5986, 0.3862], ["Ga", 0.2692, 0.5773, 0.4937], ["O", 0.012, 0.6009, 0.9786], ["O", 0.2046, 0.5367, 0.8463], ["O", 0.4245, 0.1057, 0.7804], ["O", 0.7397, 0.7309, 0.6755], ["O", 0.5885, 0.3099, 0.8448], ["O", 0.9572, 0.8618, 0.9247], ["Al", 0.2321, 0.6705, 0.7824], ["O", 0.8509, 0.5589, 0.5348], ["O", 0.0243, 0.4, 0.8938], ["Ga", 0.5145, 0.6941, 0.3749], ["Al", 0.1772, 0.7622, 0.173], ["O", 0.7722, 0.9028, 0.4931], ["O", 0.5411, 0.2116, 0.0551], ["O", 0.2746, 0.4815, 0.3525], ["O", 0.3699, 0.9178, 0.6675], ["Al", 0.6959, 0.7873, 0.5393], ["Al", 0.7605, 0.4806, 0.1878], ["O", 0.1024, 0.564, 0.4773], ["Al", 0.3404, 0.0783, 0.3549], ["Ga", 0.1014, 0.3288, 0.7735], ["O", 0.9586, 0.9382, 0.6671], ["O", 0.4423, 0.9846, 0.4302], ["O", 0.4861, 0.5876, 0.2573], ["O", 0.0685, 0.505, 0.2191], ["Ga", 0.0578, 0.6116, 0.3339], ["O", 0.0341, 0.2047, 0.6896], ["Ga", 0.9405, 0.7349, 0.0175], ["O", 0.6505, 0.4703, 0.6608], ["Ga", 0.9269, 0.8198, 0.2781], ["Al", 0.6023, 0.7689, 0.7388], ["O", 0.5002, 0.2866, 0.632], ["Ga", 0.3937, 0.2583, 0.0924], ["Ga", 0.0647, 0.0804, 0.7828], ["O", 0.2865, 0.8482, 0.1256], ["O", 0.0788, 0.6993, 0.7735], ["Ga", 0.7067, 0.0903, 0.4847], ["O", 0.662, 0.4751, 0.9393], ["Al", 0.9106, 0.9541, 0.526], ["Al", 0.5226, 0.4389, 0.249], ["O", 0.2603, 0.6353, 0.1637], ["Al", 0.5755, 0.4685, 0.8071], ["O", 0.8619, 0.4629, 0.0786], ["Ga", 0.3625, 0.359, 0.4092], ["O", 0.8762, 0.0609, 0.1047], ["O", 0.3749, 0.7069, 0.4511], ["O", 0.2536, 0.2966, 0.7255], ["O", 0.3481, 0.4491, 0.545], ["Ga", 0.2339, 0.4791, 0.1995], ["O", 0.7932, 0.8596, 0.2061], ["O", 0.8019, 0.4536, 0.3332], ["Ga", 0.1427, 0.9006, 0.3916], ["O", 0.3937, 0.3746, 0.1997], ["O", 0.1583, 0.185, 0.8827], ["O", 0.5654, 0.8116, 0.2806], ["O", 0.5348, 0.8528, 0.8438], ["Ga", 0.0336, 0.4455, 0.0549], ["O", 0.1526, 0.9536, 0.8021], ["O", 0.216, 0.0064, 0.3062], ["O", 0.3941, 0.0069, 0.9775], ["Al", 0.9739, 0.9925, 0.0035], ["O", 0.4203, 0.4707, 0.7998], ["O", 0.7751, 0.2499, 0.9997], ["Ga", 0.1305, 0.1845, 0.043], ["O", 0.4075, 0.5719, 0.9962], ["O", 0.0225, 0.7905, 0.1457], ["O", 0.5622, 0.8268, 0.5985], ["O", 0.3562, 0.3138, 0.9459], ["Ga", 0.4742, 0.7028, 0.914], ["O", 0.6605, 0.6675, 0.4506], ["Ga", 0.7551, 0.0186, 0.1995], ["Ga", 0.7919, 0.1579, 0.8659], ["O", 0.6681, 0.0494, 0.3336], ["O", 0.6062, 0.076, 0.6101], ["O", 0.4178, 0.0557, 0.2215], ["O", 0.5276, 0.3987, 0.3985]]}, "structure_after_r2scan": {"lattice_angstrom": [[11.517, 0.144, -0.166], [0.144, 11.44, -0.394], [-0.166, -0.394, 11.583]], "sites_fractional": [["Ga", 0.5375, 0.9654, 0.2449], ["O", 0.9791, 0.9239, 0.3945], ["O", 0.9434, 0.0869, 0.8826], ["O", 0.7838, 0.7014, 0.0227], ["Ga", 0.7791, 0.5789, 0.6786], ["Al", 0.0358, 0.5391, 0.8288], ["O", 0.6387, 0.3987, 0.1498], ["Ga", 0.8297, 0.3087, 0.3768], ["Ga", 0.6073, 0.3767, 0.5356], ["Ga", 0.3121, 0.9136, 0.8453], ["Ga", 0.2468, 0.0163, 0.164], ["O", 0.1013, 0.0387, 0.0679], ["O", 0.7831, 0.2266, 0.7199], ["O", 0.3337, 0.2148, 0.4263], ["O", 0.2693, 0.1714, 0.1206], ["Ga", 0.0262, 0.8356, 0.776], ["Ga", 0.9954, 0.4777, 0.5464], ["O", 0.9408, 0.3282, 0.4965], ["Al", 0.8789, 0.2201, 0.1058], ["Ga", 0.377, 0.3655, 0.6722], ["O", 0.6613, 0.0757, 0.8458], ["Ga", 0.7978, 0.5472, 0.9523], ["O", 0.6138, 0.9822, 0.1036], ["O", 0.1499, 0.7508, 0.3249], ["O", 0.9156, 0.6827, 0.354], ["O", 0.867, 0.5572, 0.8108], ["O", 0.5316, 0.7403, 0.0753], ["Ga", 0.3323, 0.1776, 0.8343], ["O", 0.0484, 0.4498, 0.6882], ["O", 0.0162, 0.2793, 0.0908], ["Ga", 0.4756, 0.9953, 0.6246], ["O", 0.3195, 0.7541, 0.8713], ["O", 0.2067, 0.423, 0.0454], ["Ga", 0.8933, 0.2266, 0.609], ["O", 0.2739, 0.6746, 0.6357], ["O", 0.5655, 0.644, 0.8072], ["O", 0.1693, 0.8813, 0.5482], ["O", 0.7162, 0.2681, 0.4767], ["O", 0.825, 0.217, 0.2447], ["Al", 0.3175, 0.4576, 0.9247], ["Ga", 0.5532, 0.0279, 0.9533], ["O", 0.8607, 0.0961, 0.5119], ["O", 0.7256, 0.6282, 0.2376], ["Ga", 0.5954, 0.1912, 0.726], ["Ga", 0.3143, 0.8203, 0.5687], ["Ga", 0.4226, 0.6457, 0.1331], ["Ga", 0.6782, 0.7539, 0.152], ["Al", 0.6351, 0.3229, 0.9916], ["Al", 0.7883, 0.6077, 0.3917], ["Ga", 0.2744, 0.581, 0.4963], ["O", 0.0201, 0.6006, 0.9797], ["O", 0.2063, 0.5274, 0.8403], ["O", 0.447, 0.1221, 0.7351], ["O", 0.7405, 0.7374, 0.6941], ["O", 0.5944, 0.3142, 0.8386], ["O", 0.9552, 0.8559, 0.9242], ["Al", 0.2321, 0.6575, 0.776], ["O", 0.8544, 0.5654, 0.5382], ["O", 0.0283, 0.3919, 0.8881], ["Ga", 0.5166, 0.7027, 0.3775], ["Al", 0.1771, 0.7615, 0.175], ["O", 0.7817, 0.8812, 0.4961], ["O", 0.5476, 0.1984, 0.037], ["O", 0.2823, 0.4857, 0.3489], ["O", 0.3653, 0.9064, 0.6986], ["Al", 0.6915, 0.7942, 0.5599], ["Al", 0.7621, 0.485, 0.1849], ["O", 0.1043, 0.5609, 0.4764], ["Al", 0.3373, 0.0692, 0.3883], ["Ga", 0.1099, 0.3172, 0.7669], ["O", 0.9661, 0.942, 0.6748], ["O", 0.3946, 0.9691, 0.4846], ["O", 0.4947, 0.5848, 0.2601], ["O", 0.0769, 0.5088, 0.2135], ["Ga", 0.0621, 0.6144, 0.3364], ["O", 0.0341, 0.1927, 0.6813], ["Ga", 0.94, 0.7347, 0.0197], ["O", 0.6551, 0.4775, 0.6639], ["Ga", 0.9186, 0.8212, 0.2818], ["Al", 0.6044, 0.7831, 0.762], ["O", 0.5129, 0.2944, 0.6181], ["Ga", 0.4012, 0.2454, 0.0812], ["Ga", 0.061, 0.0686, 0.7715], ["O", 0.2647, 0.8627, 0.1228], ["O", 0.0757, 0.6861, 0.7693], ["Ga", 0.7013, 0.0977, 0.4732], ["O", 0.6564, 0.4822, 0.9453], ["Al", 0.9092, 0.9508, 0.5307], ["Al", 0.5267, 0.433, 0.2482], ["O", 0.2688, 0.637, 0.1621], ["Al", 0.5744, 0.4736, 0.8071], ["O", 0.8652, 0.4697, 0.078], ["Ga", 0.3651, 0.36, 0.4067], ["O", 0.8656, 0.0603, 0.0885], ["O", 0.3807, 0.7079, 0.4564], ["O", 0.2606, 0.2796, 0.7212], ["O", 0.341, 0.4463, 0.5481], ["Ga", 0.2419, 0.4792, 0.1941], ["O", 0.789, 0.8697, 0.2056], ["O", 0.8039, 0.4576, 0.3302], ["Ga", 0.1387, 0.9017, 0.4017], ["O", 0.3991, 0.3703, 0.1913], ["O", 0.1658, 0.1725, 0.8713], ["O", 0.5663, 0.8173, 0.2873], ["O", 0.5462, 0.8644, 0.8811], ["Ga", 0.0364, 0.4458, 0.0512], ["O", 0.1494, 0.9378, 0.816], ["O", 0.2012, 0.0174, 0.3249], ["O", 0.3802, 0.0392, 0.93], ["Al", 0.973, 0.9944, 0.9986], ["O", 0.4196, 0.4656, 0.7939], ["O", 0.7791, 0.2552, 0.9933], ["Ga", 0.1376, 0.1916, 0.0293], ["O", 0.414, 0.5649, 0.9919], ["O", 0.0191, 0.792, 0.1528], ["O", 0.5661, 0.8473, 0.6286], ["O", 0.3621, 0.3046, 0.9386], ["Ga", 0.4727, 0.7093, 0.9235], ["O", 0.6582, 0.6719, 0.4601], ["Ga", 0.7506, 0.0315, 0.1887], ["Ga", 0.798, 0.1573, 0.8586], ["O", 0.6601, 0.0552, 0.3221], ["O", 0.613, 0.077, 0.5945], ["O", 0.4029, 0.043, 0.2504], ["O", 0.5286, 0.4005, 0.3953]]}, "run_times": ["r²SCAN and HSE06 on the channel's crystal in our DFT code (8 atoms): 8 s on 16 vCPUs (Intel Xeon).", "melt, quench and vibrations of the glass with PET-MAD, 6 runs (125 atoms): 1,262 to 3,240 s each on 4 vCPUs (AMD EPYC, Intel Xeon).", "r²SCAN relaxation of the glass in our DFT code, 6 runs (125 atoms): 113 to 561 s each on 16 vCPUs (AMD EPYC, Intel Xeon).", "levels of the glass in our DFT code, once with HSE06 and twice with dielectric-dependent PBE0, 6 runs (125 atoms): 274 to 1,217 s each on 16 vCPUs (AMD EPYC, Intel Xeon).", "melt and quench of the insulator on the channel with PET-MAD, 10 runs (295 atoms): 711 to 2,406 s each on 16 vCPUs (AMD EPYC, Intel Xeon).", "r²SCAN relaxation of the stack in our DFT code, 10 runs (391 atoms): 195 to 609 s each on 16 vCPUs (AMD EPYC, Intel Xeon)."]}